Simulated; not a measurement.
{"material": "Fm-3m Rh(111) on Pmmn Cu₃Ge(100)", "family": "joints between two conductors", "design": {"substrate": "Cu3Ge", "film": "Rh", "fit": 1}, "method": "One abrupt interface between two stoichiometric slabs in vacuum, at 0 K, with the film strained to the substrate. Indices are on the axes of each space group's standard setting. Each crystal was relaxed beforehand in r²SCAN+rVV10 in VASP. The learned potential PET-MAD ranked its faces and endings, and with D3 chose the arrangement, and but for magnetic metals and some other magnets set the film's thinning and inner displacements and each slab's far face, which DFT holds as they are. r²SCAN+rVV10 in our DFT code (PAW, 480 eV, dipole correction) relaxed up to 6 Å on each side of the interface, and the same atoms of each slab alone, for up to three pairs of endings. The values are those of the pair with the highest work of separation less the cost of its two cuts, which is the potential's less what the bare slabs gain in DFT.", "check_against_measurements": {"summary": "The works were compared with published values for 30 pairs. The 6 pairs of solid elements, whose values rest on estimated surface energies, were 0.27 J/m² off (root mean square), but the 24 of a metal on a carbide, nitride or boride, mostly measured as liquid drops and then raised by 28% (the median by which the solid metals' calculated surface energies exceed their liquids' measured surface tensions), were 1.3 J/m² too high on average, and their differences hardly beat predicting none (1.15 against 1.26 J/m²). The work functions of 41 faces, nearly all of elements, were 0.31 eV off, and 0.11 eV too low on average. Works between other compounds, and the distance, are unchecked. About a fifth of the library was added after this comparison: most of its magnets, ordered alloys and semimetals, every crystal of over 24 atoms, and those with Pr, Nd or a noble gas.", "properties": {"work of separation": {"bar": "missed, with an error in a change of 1.18 J/m², against a bar of 0.45 and 1.44 for predicting no change", "least_change_taken_as_resolved": "1.45 J/m²"}, "contact potential": {"bar": "missed, with an error in a change of 0.41 eV, against a bar of 0.30 and 0.82 for predicting no change", "least_change_taken_as_resolved": "0.45 eV"}}}, "warnings": ["Nothing tests how far the two crystals would react in time, or whether this interface could be grown. Other faces, endings or oxygen contents can give very different values."], "substrate": {"formula": "Cu3Ge", "space_group": "Pmmn", "lattice_lengths_A": [4.158, 5.218, 4.519], "face": "(100)", "cells_in_the_ending": 1, "outer_planes_before_relaxing": "Cu₃Ge, Cu₃Ge at 2.1 Å", "on_the_relaxed_bare_face": "each element's outermost atom lies at a depth of 0.0 Å for Ge and 0.1 Å for Cu", "bare_work_function_eV": 4.92}, "film": {"formula": "Rh", "space_group": "Fm-3m", "lattice_lengths_A": [3.795, 3.795, 3.795], "face": "(111)", "cells_in_the_ending": 1, "outer_planes_before_relaxing": "Rh, Rh at 2.2 Å", "note": "The lattice lengths are the unstrained crystal's, and the bare levels the strained film's.", "bare_work_function_eV": 5.31}, "fit": "4 cells of Rh(111) on 1 of Cu₃Ge(100), with [1-21] along [001], in 23.6 Å² and 48 atoms; the film is strained by −2.8% and −2.8% in the plane and +1.7% along its normal", "values": {"work_of_separation_J_per_m2": 4.12, "shortest_distance_across_A": 2.53, "contact_potential_eV": 0.39}, "standard_errors": {}, "definitions": {"work_of_separation_J_per_m2": "The energy to part the interface into two relaxed slabs, with the film still strained.", "shortest_distance_across_A": "The shortest distance between an atom of the substrate and one of the film.", "contact_potential_eV": "The film's work function less the substrate's, on the bare faces that join."}, "search": ["the learned potential PET-MAD, with D3's dispersion, relaxed 32 placings, and has a work of separation of 4.44 J/m² for this one", "Cu₃Ge ends, before relaxing and in one cell of its face, in Cu₃Ge, Cu₃Ge at 2.1 Å"], "other_endings": [], "bonding": "shortest distance across 2.53 Å (Rh–Ge, the film's atom first); contacts within 1.17 times their covalent radii and 0.7 Å of both atoms' shortest: Rh–Ge 12.7 per nm² at 2.53–2.54 Å, Rh–Cu 38.2 per nm² at 2.63–2.66 Å", "structure": {"cell_A": [[4.519, 0.0, 0.0], [0.0, 5.218, 0.0], [0.0, 0.0, 38.4]], "symbols": "Cu Cu Cu Ge Cu Cu Cu Ge Cu Cu Cu Ge Cu Cu Cu Ge Cu Cu Cu Ge Cu Cu Cu Ge Rh Rh Rh Rh Rh Rh Rh Rh Rh Rh Rh Rh Rh Rh Rh Rh Rh Rh Rh Rh Rh Rh Rh Rh", "substrate_atoms": 24, "positions_from_the_learned_potential_A": [[3.77, 0.0, 7.54], [1.51, 3.9, 7.55], [1.51, 1.33, 7.55], [3.75, 2.61, 7.4], [0.71, 2.61, 9.61], [3.02, 3.89, 9.6], [3.02, 1.33, 9.6], [0.8, 0.0, 9.57], [3.79, 0.0, 11.65], [1.52, 3.92, 11.66], [1.52, 1.3, 11.66], [3.74, 2.61, 11.69], [0.74, 2.61, 13.73], [3.0, 3.91, 13.73], [3.0, 1.31, 13.73], [0.78, 0.0, 13.72], [3.79, 5.22, 15.79], [1.52, 3.93, 15.78], [1.51, 1.29, 15.78], [3.74, 2.61, 15.78], [0.73, 2.61, 17.81], [3.01, 3.88, 17.81], [3.01, 1.33, 17.81], [0.77, 0.0, 17.92], [4.51, 1.3, 31.0], [0.74, 5.21, 28.81], [3.76, 0.0, 26.61], [4.51, 1.3, 24.39], [0.75, 5.22, 22.17], [3.76, 5.22, 19.94], [4.51, 3.91, 31.0], [0.74, 2.6, 28.81], [3.76, 2.61, 26.61], [4.51, 3.92, 24.39], [0.75, 2.61, 22.2], [3.76, 2.61, 20.01], [2.25, 2.6, 31.0], [3.0, 1.3, 28.81], [1.5, 1.31, 26.61], [2.25, 2.61, 24.39], [3.01, 1.3, 22.19], [1.51, 1.31, 19.95], [2.25, 5.21, 31.0], [3.0, 3.91, 28.81], [1.5, 3.91, 26.61], [2.25, 5.22, 24.38], [3.01, 3.92, 22.19], [1.51, 3.9, 19.95]], "relaxed_positions_A": [[3.77, 0.0, 7.54], [1.51, 3.9, 7.55], [1.51, 1.33, 7.55], [3.75, 2.61, 7.4], [0.71, 2.61, 9.61], [3.02, 3.89, 9.6], [3.02, 1.33, 9.6], [0.8, 0.0, 9.57], [3.79, 0.0, 11.65], [1.52, 3.92, 11.66], [1.52, 1.3, 11.66], [3.74, 2.61, 11.69], [0.75, 2.61, 13.75], [3.0, 3.91, 13.74], [3.0, 1.31, 13.74], [0.79, 0.0, 13.73], [3.79, 5.22, 15.82], [1.52, 3.94, 15.82], [1.52, 1.28, 15.82], [3.72, 2.61, 15.82], [0.74, 2.61, 17.85], [3.0, 3.89, 17.86], [3.0, 1.33, 17.86], [0.77, 0.0, 17.98], [4.52, 1.3, 31.05], [0.75, 5.21, 28.87], [3.77, 0.0, 26.67], [4.52, 1.3, 24.45], [0.75, 5.22, 22.24], [3.75, 5.22, 20.01], [4.52, 3.91, 31.05], [0.75, 2.6, 28.87], [3.77, 2.61, 26.67], [4.52, 3.91, 24.45], [0.75, 2.61, 22.25], [3.76, 2.61, 20.05], [2.26, 2.6, 31.05], [3.01, 1.3, 28.87], [1.51, 1.31, 26.67], [2.26, 2.61, 24.45], [3.01, 1.3, 22.24], [1.5, 1.32, 20.01], [2.26, 5.21, 31.05], [3.01, 3.91, 28.87], [1.51, 3.91, 26.67], [2.26, 5.22, 24.44], [3.01, 3.91, 22.24], [1.5, 3.9, 20.01]], "largest_force_eV_per_A": 0.008}, "run_times": ["structure search with the learned potential PET-MAD and D3 (48 atoms): 82 s on 16 vCPUs (AMD EPYC).", "r²SCAN+rVV10 relaxation of a slab in our DFT code, 3 runs (24 to 48 atoms): 20 to 173 s each on 16 vCPUs (AMD EPYC, Intel Xeon).", "r²SCAN+rVV10 single point of a slab in our DFT code, 3 runs (24 to 48 atoms): 19 to 134 s each on 16 vCPUs (AMD EPYC, Intel Xeon)."]}